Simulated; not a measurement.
{"formula": "Rb2SnO2", "space_group": "P2_12_12_1", "property": "band gap under pressure", "method": {"name": "r²SCAN, from cells of slightly less and more volume with the shape and atoms relaxed, at 0 K", "program": "dft", "known_error": "In our tests of r²SCAN on nine mostly stiff crystals without moments, the gap's dE/d ln V was on average 1.0 eV from the measured one and its dE/dP 7 meV per GPa, though a soft crystal's error per GPa can be many times that."}, "notes": ["The slopes leave out spin–orbit coupling, which can change them.", "The remaining notes are on the crystal's structure and ground state.", "The gap in r²SCAN is typically 20 to 30% too narrow, by our tests."], "values": {"gap_slope_with_pressure_meV_per_GPa": 58.3, "gap_slope_with_log_volume_eV": -1.14, "least_direct_gap_slope_with_log_volume_eV": -1.14, "hydrostatic_bulk_modulus_GPa": 19.5}, "structure": {"cell": {"a": 5.776, "b": 7.503, "c": 11.277}, "sites": [["Rb", "4a", -0.0092, 0.107, 0.417], ["Rb", "4a", -0.0055, 0.6443, 0.7615], ["Sn", "4a", -0.0056, 0.6105, 0.4421], ["O", "4a", -0.0171, 0.4169, 0.564], ["O", "4a", 0.1527, 0.8028, 0.5475]], "relaxed_in": "r²SCAN", "starting_structure": "a measured one from the Crystallography Open Database"}, "ground_state": {"method": "r²SCAN", "program": "dft", "energy_above_hull_meV_per_atom": 0, "band_gap_eV": 2.54, "band_gap_with_spin_orbit_eV": 2.54, "magnetic_order": "none"}, "notes_on_the_results": {"notes": ["With 2% less and more volume (steps of 0.02 in ln V), and the shape and atoms relaxed, the pressure changes by +0.43 and −0.35 GPa, which is a bulk modulus of 19.5 GPa. Each 1% of volume changes a by 0.30%, b by 0.30% and c by 0.41%.", "The r²SCAN gap changes by +24 meV when squeezed and by −22 meV when stretched, so dE/d ln V is −1.14 eV and dE/dP is 58.3 meV per GPa.", "The gap stays direct, so the least direct gap has nearly the same slope."]}, "run_times": {"this_property": ["r²SCAN relaxation in a fixed cell, 8 runs (20 atoms, 80 k-points): from 21 s (3 steps) to 40 s (5 steps) on 16 vCPUs (AMD EPYC), summing to 4.1 min.", "r²SCAN single point with band energies, 3 runs (20 atoms, bands at 33 k-points): from 13 s (24 k-points) to 13 s (16 k-points) on 16 vCPUs (AMD EPYC), summing to 39 s.", "Together these used 75 vCPU-minutes."]}}